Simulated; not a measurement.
{"formula": "Cs3ClF6", "space_group": "Immm", "property": "Bader charges", "method": {"name": "r²SCAN, with Bader's analysis of the density", "program": "our DFT code", "known_error": "In our tests on over 100 crystals, our DFT code's and VASP's mean charges of an element differed by 0.01 e in the median, and by about 0.3 e at most, in perchlorates, where our DFT code's match a calculation with all the electrons."}, "notes": ["Sites are numbered by element in the order of the structure's list, and are given only where an element's atoms differ by 0.05 e or more.", "A Bader charge is not an oxidation state: in a salt it's usually smaller, and in an alloy it also counts how the atoms share the space.", "Our own script averages the atoms' charges, and gives any maximum of the density on a bond between two like atoms of a non-metal or metalloid to those atoms.", "The remaining notes are on the crystal's structure and ground state.", "The gap of a halide in r²SCAN is typically 25 to 35% too narrow, by our tests."], "structure": {"cell": {"a": 4.996, "b": 6.051, "c": 15.019}, "sites": [["Cs", "2a", 0, 0, 0], ["Cs", "4j", 0.5, 0, 0.2785], ["Cl", "2c", 0.5, 0.5, 0], ["F", "4i", 0, 0, 0.1886], ["F", "8l", 0, 0.2124, 0.4149]], "relaxed_in": "r²SCAN", "starting_structure": "a calculated one from the Alexandria database"}, "values": {"mean_charges_e": {"Cs": 0.91, "Cl": 1.16, "F": -0.65}, "charges_of_unlike_sites_e": {"F1": -0.88, "F2": -0.53}, "mean_basin_volumes_Å3": {"Cs": 35.7, "Cl": 16.6, "F": 16.7}}, "ground_state": {"method": "r²SCAN", "program": "our DFT code", "energy_above_hull_meV_per_atom": 16, "magnetic_order": "none"}, "notes_on_the_results": {"notes": ["The remaining notes are on the crystal's structure and ground state.", "The crystal's relaxation began in space group P2_1/c with 20 atoms in the primitive cell, and ended within 0.03 Å of the higher symmetry of space group Immm."]}, "run_times": {"this_property": ["Our DFT code, r²SCAN single point with Bader charges (10 atoms, 200 k-points): 19 s on 4 vCPUs (Intel Xeon)."]}}